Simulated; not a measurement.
{"series": "Knocking Si, kicked with any ligands of its own, off Si(110), with one H on each top Si atom, along the normal, after a modification (added H)", "what_changes": "the coverage, and with it the site", "about": "These values are gathered from the members' own records, and the series may have further members that aren't given here. A pair of members is compared in the methods that have both. The methods disagree on it if two put it in opposite orders, each by more than any stated margin, and it's otherwise too close to tell if one is within that margin. Signs are counted likewise. A percentage is null where the mean size is within the margin. Agreement between methods doesn't show that they're right.", "quantities": [{"quantity": "the least kick that takes it off, in eV", "methods_and_checks": ["Molecular dynamics in r²SCAN in VASP, on few k-points, with each threshold found to within 3%. Where surfaces are compared, each has one site, chosen for its few bonds to the host, and beside a foreign atom if any is. It needn't be the easiest site. A group's atoms all get the same velocity, and the threshold for a recoil of just one of them could be quite different. A sample was searched again in other functionals. Three thresholds in r²SCAN were checked against electron-beam damage. A threshold's largest part is the energy to free an atom, which was checked by 24 elements' cohesive energies, without zero-point or spin–orbit terms. In r²SCAN those are a mean of 0.36 eV (6%) off, and the differences between elements 0.51 eV (25%), of which 94% have the right sign. The three thresholds meet the marks that were set beforehand, but those differences miss theirs, of 20%, so a comparison between elemental solids is rough."], "members": [{"member": "none: SiH from atom 48, with 3 bonds to Si", "r²SCAN": 10.3}, {"member": "2 in the cell, or 1.6 per nm²: SiH₂ from atom 61, with 2 bonds to Si", "r²SCAN": 6.66}, {"member": "4 in the cell, or 3.2 per nm²: SiH₃ from atom 62, with 1 bond to Si", "r²SCAN": 3.99}, {"member": "6 in the cell, or 4.8 per nm²: SiH₃ from atom 86, with 1 bond to Si", "r²SCAN": 3.98}, {"member": "8 in the cell, or 6.4 per nm²: SiH₃ from atom 64, with 1 bond to Si", "r²SCAN": 5.0}, {"member": "12 in the cell, or 9.6 per nm²: SiH₃ from atom 70, with 1 bond to Si", "note": "Its own record lists doubts.", "r²SCAN": 8.07}]}, {"quantity": "the frozen removal energy, in eV", "methods_and_checks": ["In VASP, on few k-points. The energy to take the kicked atoms far away with every atom frozen, theirs and the slab's, as single points on the r²SCAN structure. The slab and the free atoms are each neutral, and each the lowest that a few starting spins led to. The other methods start from r²SCAN's electronic states, and only rVV10 has long-range dispersion. Nothing relaxes, so it's more than a desorption energy. It can't be measured."], "members": [{"member": "none: SiH from atom 48, with 3 bonds to Si", "r²SCAN": 7.3, "r²SCAN+rVV10": 7.47, "PBEsol": 7.33, "RPBE": 6.56, "HSE06": 7.37}, {"member": "2 in the cell, or 1.6 per nm²: SiH₂ from atom 61, with 2 bonds to Si", "r²SCAN": 5.29, "r²SCAN+rVV10": 5.45, "PBEsol": 5.28, "RPBE": 4.66, "HSE06": 5.26}, {"member": "4 in the cell, or 3.2 per nm²: SiH₃ from atom 62, with 1 bond to Si", "r²SCAN": 2.88, "r²SCAN+rVV10": 3.04, "PBEsol": 3.04, "RPBE": 2.55, "HSE06": 2.9}, {"member": "6 in the cell, or 4.8 per nm²: SiH₃ from atom 86, with 1 bond to Si", "r²SCAN": 2.89, "r²SCAN+rVV10": 3.05, "PBEsol": 3.05, "RPBE": 2.54, "HSE06": 2.91}, {"member": "8 in the cell, or 6.4 per nm²: SiH₃ from atom 64, with 1 bond to Si", "r²SCAN": 3.1, "r²SCAN+rVV10": 3.21, "PBEsol": 3.3, "RPBE": 2.86, "HSE06": 3.15}, {"member": "12 in the cell, or 9.6 per nm²: SiH₃ from atom 70, with 1 bond to Si", "note": "Its own record lists doubts.", "r²SCAN": 3.18, "r²SCAN+rVV10": 3.34, "PBEsol": 3.39, "RPBE": 2.85, "HSE06": 3.19}], "agreement": {"margin": 0.1, "all methods": {"on_each_member's_sign": {"agree": 6, "disagree": 0}, "on_each_pair's_order": {"agree": 13, "disagree": 0, "too_close_to_tell": 2}}, "r²SCAN+rVV10 against r²SCAN": {"on_each_member's_sign": {"agree": 6, "disagree": 0}, "on_each_pair's_order": {"agree": 13, "disagree": 0, "too_close_to_tell": 2}, "mean_difference": 0.153, "mean_absolute_difference_as_percent_of_the_mean_size": 3.7, "mean_absolute_difference_in_changes_between_members_as_percent_of_their_mean_size": 1.0}, "PBEsol against r²SCAN": {"on_each_member's_sign": {"agree": 6, "disagree": 0}, "on_each_pair's_order": {"agree": 13, "disagree": 0, "too_close_to_tell": 2}, "mean_difference": 0.125, "mean_absolute_difference_as_percent_of_the_mean_size": 3.1, "mean_absolute_difference_in_changes_between_members_as_percent_of_their_mean_size": 5.5}, "RPBE against r²SCAN": {"on_each_member's_sign": {"agree": 6, "disagree": 0}, "on_each_pair's_order": {"agree": 13, "disagree": 0, "too_close_to_tell": 2}, "mean_difference": -0.437, "mean_absolute_difference_as_percent_of_the_mean_size": 10.6, "mean_absolute_difference_in_changes_between_members_as_percent_of_their_mean_size": 11.6}, "HSE06 against r²SCAN": {"on_each_member's_sign": {"agree": 6, "disagree": 0}, "on_each_pair's_order": {"agree": 13, "disagree": 0, "too_close_to_tell": 2}, "mean_difference": 0.0233, "mean_absolute_difference_as_percent_of_the_mean_size": 0.8, "mean_absolute_difference_in_changes_between_members_as_percent_of_their_mean_size": 2.1}}}]}